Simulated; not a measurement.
{"formula": "Cr2P", "space_group": "P-62m", "property": "plasma frequency and Fermi velocity", "method": {"name": "r²SCAN", "program": "The DFT code and BoltzTraP2 26.3.1", "known_error": "In our tests on 28 metals, its plasma frequencies missed the measured ones by 13% in the median and were mostly too high, most of all in the magnets Fe and FeSn, at 1.7 and 2.6 times the measured."}, "notes": ["BoltzTraP2 interpolated the bands from 292 irreducible k-points. The sums over the Fermi surface are at 300 K, without spin–orbit coupling. The plasma frequency is Drude's, unscreened. All electrons are taken to have one mean free path λ, which isn't calculated. Correlations that make electrons heavier are left out.", "These are the figures of the magnetic order that is given, and can change much with that order.", "The remaining notes are on the crystal's structure and ground state.", "r²SCAN can give a metal moments that are too large, or that the real one lacks, and can choose the wrong order.", "r²SCAN's large moments on Cr made several metals' volumes over 5% too large in our tests."], "caution": "The crystal's structure or ground state is in some doubt; see the notes after the results.", "values": {"plasma_frequency_eV": 3.03, "rms_fermi_velocity_1e5_m_per_s": 2.85, "resistivity_times_mean_free_path_1e-16_ohm_m2": 18.2, "lowest_plasma_frequency_eV": 1.75, "highest_plasma_frequency_eV": 4.62, "resistivity_times_mean_free_path_along_best_axis_1e-16_ohm_m2": 9.02, "resistivity_times_mean_free_path_along_worst_axis_1e-16_ohm_m2": 36.8, "spin_polarisation_of_current_percent": -38}, "structure": {"cell": {"a": 6.233, "c": 3.529}, "sites": [["Cr", "3f", 0.3976, 0, 0], ["Cr", "3g", 0.7491, 0, 0.5], ["P", "1a", 0, 0, 0], ["P", "2d", "1/3", "2/3", 0.5]], "relaxed_in": "r²SCAN", "starting_structure": "a measured one from the Crystallography Open Database"}, "ground_state": {"method": "r²SCAN", "program": "dft", "energy_above_hull_meV_per_atom": 0, "magnetic_order": "ferrimagnetic"}, "notes_on_the_results": {"notes": ["The plasma frequency is 1.75 eV in the ab plane and 4.62 along c, with a root mean square of 3.03.", "The resistivity times λ is 36.8 × 10⁻¹⁶ Ω m² in the ab plane and 9.02 along c, with a harmonic mean of 18.2.", "The mean plasma frequency is 1.68 eV for the majority spin and 2.51 eV for the minority spin, which add in squares. In these sums the two spins have 0.44 and 0.13 states per eV and atom, with root-mean-square velocities of 1.80 and 5.04 × 10⁵ m/s. With one relaxation time, the current's spin polarisation is 38%, in favour of the minority spin.", "The remaining notes are on the crystal's structure and ground state.", "The crystal's relaxation moved far from the starting structure.", "Its volume ends 9% larger than in the measured structure from which it began, which is beyond the usual error.", "The crystal's relaxation began in space group Imm2 with 18 atoms in the primitive cell, and ended within 0.03 Å of the higher symmetry of space group P-62m."]}, "run_times": {"this_property": ["r²SCAN single point with band energies, 3 runs (9 atoms, 768 k-points, spin-polarised): from 22 s (bands at 115 k-points) to 29 s (bands at 292 k-points) on 16 vCPUs (AMD EPYC), summing to 75 s.", "BoltzTraP2, band interpolation and Boltzmann transport, 2 runs (9 atoms, 10 bands): 8 s (115 irreducible k-points) and 9 s (292 irreducible k-points) on 4 vCPUs (AMD EPYC).", "Together these used 21 vCPU-minutes."]}}